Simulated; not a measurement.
{"formula": "Ti2Ru4Ga3", "space_group": "P-3m1", "property": "orbital make-up of the electronic states", "method": {"name": "r²SCAN, with Löwdin's projections of the states", "program": "our DFT code", "known_error": "In our tests on 61 crystals, our DFT code and VASP agreed within 0.05 eV on a centre and 1 point on a share nine times in ten, but another choice of orbitals often changes a share by 10 to 60% of itself, and typically moves a centre by 0.1 eV, or by 0.3 for an early metal's d and 0.7 for a metal's p."}, "notes": ["Our DFT code projects the states on free atoms' orbitals, made orthogonal by Löwdin's method, and our own script averages over energy, so counts and shares are approximate.", "A shell's centre is the mean energy of the middle 80% of its filled states, over all its element's atoms, and its marks are the means around their 10% and 90% points. Its count includes its share of the bonds, so a formally empty shell has one too.", "Energies are from the Fermi level, and states are counted down to −12 eV, or −17 for Ti 3d, Ga 4s and Ga 4p. A shell may have gaps between its marks, so its centre is a mean and needn't be a level. Weight in a distant band can pull a mark far out, and the centre too.", "Densities of states are of both spins, and are converged to about 5%, except beside narrow peaks and in dips. Those at the Fermi level are averaged over about 0.1 eV, so beside a steep edge they take in its tail.", "The rest of the states lies in shells that aren't named, such as most elements' outer s, or in no orbital, as between the atoms. Most metals' empty p shells aren't projected on, so their neighbours' counts and shares take in part of that weight."], "structure": {"cell": {"a": 4.276, "c": 7.985}, "sites": [["Ti", "2d", "1/3", "2/3", 0.2136], ["Ru", "2c", 0, 0, 0.3361], ["Ru", "2d", "1/3", "2/3", 0.8919], ["Ga", "1a", 0, 0, 0], ["Ga", "2d", "1/3", "2/3", 0.5666]], "relaxed_in": "r²SCAN", "starting_structure": "a calculated one from the Alexandria database"}, "values": {"filled_shells": {"Ti 3d": {"electrons_per_atom": 2.7, "centre_eV": -2.41, "lower_mark_eV": -5.0, "upper_mark_eV": -0.8}, "Ru 4d": {"electrons_per_atom": 7.4, "centre_eV": -2.53, "lower_mark_eV": -4.7, "upper_mark_eV": -0.9}, "Ga 4s": {"electrons_per_atom": 1.0, "centre_eV": -7.58, "lower_mark_eV": -9.7, "upper_mark_eV": -2.6}, "Ga 4p": {"electrons_per_atom": 2.2, "centre_eV": -3.85, "lower_mark_eV": -7.1, "upper_mark_eV": -1.1}}, "states_at_the_fermi_level_per_eV_per_atom": 0.24, "mean_states_per_eV_per_atom_in_ranges_from_the_fermi_level": {"−1.5 to 0 eV": 0.8, "−0.3 to 0 eV": 0.29, "0 to 0.3 eV": 0.21, "0 to 1.5 eV": 0.48}, "shares_at_the_fermi_level_percent": {"Ru 4d": 60, "Ti 3d": 16, "Ga 4p": 13, "Ga 4s": 5, "the rest": 6}, "states_at_the_fermi_level_per_eV_per_atom_of_its_element": {"Ti 3d": 0.18, "Ru 4d": 0.33, "Ga 4s": 0.038, "Ga 4p": 0.093}}, "ground_state": {"method": "r²SCAN", "program": "our DFT code", "energy_above_hull_meV_per_atom": 53, "magnetic_order": "none"}, "notes_on_the_results": {"notes": ["Within 1.5 eV of the Fermi level the density of states, per eV and atom and averaged over about 0.1 eV, is highest (1.36) at −1.05 eV. Within 1.5 eV of the Fermi level it is lowest (0.20) at +0.15 eV."]}, "run_times": {"this_property": ["Our DFT code, r²SCAN single point with density of states (9 atoms, 500 k-points, 2,916-point k-mesh for the density of states): 14 s on 16 vCPUs (AMD EPYC)."]}}